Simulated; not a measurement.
{"material": "amorphous As₂₈Ge₂₃Se₃₂S₁₇", "nominal_atomic_percent": {"As": 28.0, "Ge": 23.0, "S": 17.0, "Se": 32.0}, "how_its_cells_were_made": "A learned potential (a NEP) cooled 6 melts of about 100 atoms (starting temperature 1200 K) at 0.7 K/ps, under 0.3 GPa, and another, PET-MAD, annealed them. VASP, in r²SCAN+rVV10 without spin, then relaxed each glass's atoms and volume at 0 K. The melts were cooled under a load, which was chosen to bring six trial glasses near their measured densities. So fast a quench leaves more disorder than a real glass has, and the composition may really crystallise or unmix.", "cell": "Number 4 of 6. One cell's values scatter about the glass's.", "atoms_in_the_cell": {"As": 28, "Ge": 23, "S": 17, "Se": 32}, "structure": {"method": "A learned potential's quench, last relaxed in r²SCAN+rVV10 by our DFT code.", "cubic_cell_side_angstrom": 14.317, "positions_angstrom": {"As": [[9.63, 7.3, 1.21], [4.74, 10.4, 2.04], [13.98, 13.68, 13.05], [8.14, 10.62, 8.72], [3.11, 10.88, 5.61], [14.12, 0.64, 0.83], [1.47, 3.4, 6.77], [5.11, 3.67, 0.37], [1.71, 8.43, 0.41], [1.88, 10.76, 13.85], [12.56, 2.36, 0.13], [10.77, 12.24, 13.31], [10.12, 13.69, 0.97], [4.99, 11.34, 12.57], [3.9, 12.0, 0.41], [13.55, 10.91, 5.15], [13.52, 4.38, 6.61], [5.57, 11.62, 4.12], [1.25, 12.84, 2.5], [13.0, 11.71, 0.0], [10.45, 1.31, 13.79], [1.46, 10.81, 3.91], [13.07, 13.06, 2.11], [8.16, 0.96, 4.75], [11.71, 14.29, 12.13], [7.59, 13.8, 1.19], [5.94, 11.72, 8.65], [9.49, 12.7, 9.12]], "Ge": [[10.46, 3.09, 3.15], [13.49, 6.03, 12.77], [1.55, 6.61, 4.84], [6.49, 8.97, 0.83], [7.21, 6.63, 8.8], [8.92, 2.89, 6.1], [13.47, 8.49, 5.39], [7.42, 1.65, 2.48], [2.92, 13.27, 5.48], [6.37, 13.55, 10.31], [6.82, 4.02, 6.74], [8.4, 7.78, 10.64], [5.32, 0.61, 7.47], [2.69, 9.12, 2.55], [0.6, 4.7, 9.79], [3.69, 7.04, 14.03], [2.08, 4.07, 12.87], [10.26, 9.78, 0.81], [7.4, 7.32, 5.97], [10.24, 8.72, 4.36], [11.94, 0.99, 7.13], [10.74, 6.77, 12.12], [12.67, 12.54, 8.0]], "S": [[13.05, 3.97, 8.78], [11.41, 8.3, 6.25], [6.25, 4.62, 8.85], [5.96, 8.03, 7.56], [8.57, 6.8, 12.65], [10.19, 4.34, 5.0], [14.31, 11.16, 7.28], [7.83, 9.92, 10.85], [13.32, 0.25, 8.74], [6.15, 1.28, 9.4], [11.45, 13.27, 6.27], [11.7, 4.76, 12.27], [5.38, 8.32, 13.3], [0.87, 3.07, 11.3], [8.08, 9.12, 4.87], [10.62, 6.9, 3.16], [10.56, 7.57, 10.05]], "Se": [[4.11, 5.56, 1.52], [0.95, 14.17, 4.47], [2.87, 10.52, 11.68], [13.12, 2.22, 5.51], [10.03, 2.06, 8.06], [6.68, 13.07, 6.79], [7.76, 12.39, 3.12], [14.02, 7.18, 3.46], [11.44, 11.38, 9.67], [8.69, 3.47, 1.62], [4.58, 13.76, 3.8], [9.09, 6.43, 7.36], [12.32, 7.98, 13.47], [2.25, 4.35, 4.71], [6.35, 5.49, 4.89], [5.17, 2.49, 2.46], [3.09, 14.2, 7.68], [3.59, 7.64, 4.14], [0.73, 7.5, 6.89], [8.55, 13.38, 11.24], [8.03, 10.49, 0.02], [2.49, 4.9, 8.4], [4.81, 13.69, 12.05], [0.59, 5.13, 0.1], [3.6, 5.7, 12.05], [5.2, 2.41, 5.96], [3.14, 2.38, 14.09], [7.31, 7.06, 1.89], [12.46, 3.75, 2.12], [0.21, 6.81, 10.79], [10.85, 10.59, 3.1], [10.37, 0.8, 3.83]]}}, "density": {"method": "The volume that VASP's r²SCAN+rVV10 gave after the learned potential's quench.", "known_error": "It was about 4% under the measured density in 32 chalcogenide glasses and films.", "g_per_cm3": 3.87}, "thermal_conductivity": {"method": "Calculated by the harmonic theory of Allen and Feldman, in r²SCAN+rVV10 without spin, by our plane-wave PAW DFT code. That relaxed the cell's atoms again at its volume, to 0.003 eV/Å, and found its force constants by perturbation theory, at 300 eV and Γ. They were interpolated to 4×4×4 wavevectors, with the long-ranged forces of the Born charges. A mode's diffusivity sums its couplings to the others by the heat flux, and we gave that sum's delta function a Gaussian's standard deviation of 0.49 meV, which is four spacings of the lower half of the modes. The modes have Bose–Einstein statistics, and the structure is frozen at every temperature. Anharmonicity, the long free paths of sound waves, any electrons' heat and a film's interfaces are left out.", "known_error": "It usually reads low, and it failed its check on changes. For about 35 chalcogenide glasses and films at room temperature, it gave a median of about 0.75 of the measured value, and 0.6 to 1.15 for eight in ten. Most bulk selenides read about 0.7, as did Ge₂Sb₂Te₅, the best-measured film, while one laboratory's films and two Te-rich glasses mostly read high. It followed the changes among bulk Ge–Ga–Se glasses, but among like tellurides it did worse than assuming none. Other temperatures are unchecked, and many such glasses soften or crystallise below 600 K.", "at_300_k_w_per_m_k": 0.138, "along_x_y_and_z_at_300_k_w_per_m_k": [0.152, 0.136, 0.127], "by_temperature_w_per_m_k": {"100 K": 0.122, "150 K": 0.131, "200 K": 0.135, "250 K": 0.137, "300 K": 0.138, "400 K": 0.14, "500 K": 0.14, "600 K": 0.141}}, "dielectric_response": {"method": "Perturbation theory in r²SCAN+rVV10 by our DFT code, on one shifted k-point, with the ions' part from the harmonic modes at Γ. One soft mode can dominate that part in a cell.", "known_error": "These weren't checked against measurements, and defect levels in a quenched cell's gap can inflate them. In 99 chalcogenide cells the electronic constant was a median 6% above that of a method in VASP, and the static one 9%.", "electronic_dielectric_constant": 7.05, "static_dielectric_constant": 9.49, "mean_born_charges_e": {"As": 0.43, "Ge": 2.25, "S": -1.46, "Se": -1.22}}, "run_times": ["r²SCAN+rVV10 relaxation, perturbation theory with a field and Allen–Feldman sums in our DFT code (100 atoms): 920 s on 16 vCPUs (AMD EPYC)."]}